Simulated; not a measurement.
{"step": "cyclo[CH2CH2CH2CHCH]* → cyclo[CH2CH2CHCHCH]* + H*", "face": "Rh(111)", "about": "Part of a network of reactions for the thermal atomic layer deposition of Rh on itself. The slab was cut from the crystal at rev-vdW-DF2's lattice (a = 3.811 Å), and is 6.6 Å thick, with its lowest 50% of atoms held. In rev-vdW-DF2's tests of this slab with Cl, CO and an adatom, a finer k-mesh than the energies' moved an energy of adsorption by up to 0.01 eV (0.6%), a wider cell (where the site was the same) by 0.04 eV (2.1%), and more held layers by 0.06 eV (3.0%), where the percentages are of those energies' mean size. The clean slab has no moment in rev-vdW-DF2, but r²SCAN+rVV10 has a magnetic state that is 3 meV an atom lower, which isn't used.", "method": "Plane-wave PAW DFT in our DFT code. rev-vdW-DF2 made the structures and vibrations, from starts that learned potentials proposed, and r²SCAN+rVV10, optB88-vdW and RPBE are single points on those structures. optB88-vdW is close kin to rev-vdW-DF2, so their agreement shows little, and RPBE has no dispersion, so it binds large fragments too weakly. A star marks what is adsorbed. Each fragment is alone in its cell on a clean face, where a film that grows is crowded and rough. Energies are electronic, with no zero-point energy unless they say so. The slab is Rh64, with its lowest 32 atoms held, in a cell of 1.01 nm² by 25 Å, with a dipole correction. Its k-mesh is 2×2 shifted for structures and 3×3 shifted for energies, which are extrapolated from a Gaussian smearing of 0.2 eV. Each energy had a search for lower electronic states. rev-vdW-DF2's also tested for a magnet, and the other methods have spin only where it found one. Wavenumbers are with the slab held still, so by the reduced mass the stretch of a bond to one of its atoms is too low, by up to about half where that atom is much the lighter. Reactants and products are each at their lowest found, and apart, from runs that aren't among those timed here. Free molecules and solids were relaxed in rev-vdW-DF2 too, in cells and meshes of their own, and each method has one cutoff for them and the slab. Atoms count as bonded within 1.22 times the sum of their covalent radii plus 0.1 Å, and hollows of different stacking aren't told apart.", "search": "The learned potential PET-MAD began 18 scans and 40 guesses with the bonds half made, and refined the lowest, which it also tried at 24 other places. Another learned potential climbed from 32 copies of the lowest tops. DFT tried 4 of the lowest paths, and a lower one may exist. Moves between sites and conformers are taken to be faster than the step. One calculator jumped between all these structures, which is the likely cause of any warning on its trajectory's energy.", "known_errors": ["Against 15 barriers of small molecules on Ru, Rh, Ir and NiAl, derived from measurements (three are those of functionals that match molecular beams, one of them RPBE), the mean absolute error was 0.41 eV (46% of the mean size) in rev-vdW-DF2, 0.50 (55%) in r²SCAN+rVV10, 0.35 (39%) in optB88-vdW and 0.16 (18%) in RPBE. On average rev-vdW-DF2 put the 7 from the gas 0.56 eV (77%) too low, the 5 splittings on the surface 0.29 eV (31%) too low and the 3 recombinations 0.28 eV (22%) too high. In rev-vdW-DF2, 29 differences between them of over 0.2 eV (0.87 on average) were 58% off, and 86% had the right sign. So rev-vdW-DF2 missed our pass mark (0.2 eV and 25%, with differences under 50% off and 85% right in sign). RPBE met it. Trends between faces are barely tested. No measured case had a halogen, a precursor or a large ligand, or was on Mo or a silicide.", "A random 162 steps were searched again on PET-MAD alone, about three times as hard and from another seed. In rev-vdW-DF2 its top was over 0.1 eV lower (about 14% of a typical barrier) in 24, and that much higher in 11. Only 10 of the lower ones were converged saddles that lead to the products, and those were at most 0.5 eV lower.", "As a test of the program alone, VASP made r²SCAN+rVV10 single points on the same structures for 1099 steps of smaller fragments without spin. Its barriers differed from our DFT code's by a mean 0.004 eV (0.6% of their mean size), and by at most 0.03."], "outcome": "The top is a saddle that was converged on DFT's forces, with a negative curvature along its mode. DFT relaxations from its two sides gave the structures before and after it. Those could stop at 0.05 eV/Å, so either may be a shelf and no true minimum.", "top_above_the_reactants_eV": {"rev-vdW-DF2": 0.42, "r²SCAN+rVV10": 0.4, "optB88-vdW": 0.55, "RPBE": 0.62, "range": "0.22 eV, 44% of their mean size (0.15 eV without RPBE)"}, "top_above_the_free_molecule_eV": {"rev-vdW-DF2": -1.04, "r²SCAN+rVV10": -1.38, "optB88-vdW": -0.9, "RPBE": 0.47, "range": "1.85 eV, 195% of their mean size (0.48 eV without RPBE)", "signs": "differ, but only by RPBE's"}, "reaction_energy_eV": {"rev-vdW-DF2": -0.28, "r²SCAN+rVV10": -0.37, "optB88-vdW": -0.15, "RPBE": -0.02, "range": "0.35 eV, 171% of their mean size (0.22 eV without RPBE)", "signs": "too near zero to tell"}, "rates": {"about": "By transition-state theory, at kT/h over the highest in free energy of the top and the two sides, with no tunnelling, diffusion or count of equivalent paths. Where two fragments meet, a constant is per site, and is to be multiplied by both coverages. The adsorbate's atoms vibrate harmonically on a rigid slab, with imaginary modes and those under 50 cm⁻¹ raised to that, which understates the entropy of what is loosely bound.", "°C": [200, 300, 400], "forward": {"rev-vdW-DF2_zero_point_change_to_the_top_eV": -0.17, "rev-vdW-DF2_prefactor_over_the_top_at_300_°C_per_s": "3.2e+12", "log10_rate_constant_per_s": {"rev-vdW-DF2": [9.8, 10.3, 10.7], "r²SCAN+rVV10": [10.0, 10.5, 10.8], "optB88-vdW": [8.3, 9.1, 9.7], "RPBE": [7.6, 8.5, 9.2], "range": [2.4, 2.0, 1.6], "range_without_RPBE": [1.7, 1.4, 1.1]}}, "backward": {"rev-vdW-DF2_zero_point_change_to_the_top_eV": 0.0, "rev-vdW-DF2_prefactor_over_the_top_at_300_°C_per_s": "8.0e+12", "log10_rate_constant_per_s": {"rev-vdW-DF2": [5.5, 6.8, 7.7], "r²SCAN+rVV10": [4.7, 6.2, 7.2], "optB88-vdW": [5.4, 6.7, 7.7], "RPBE": [6.0, 7.3, 8.1], "range": [1.3, 1.1, 0.9], "range_without_RPBE": [0.8, 0.6, 0.5]}}, "from_the_gas": {"about": "Of an ideal gas that is trapped at every collision, and then either leaves or takes this step, on 15 sites a nm².", "collisions_per_site_and_s_at_10_Pa": [9800.0, 8900.0, 8200.0], "log10_chance_per_collision": {"rev-vdW-DF2": [0.0, 0.0, 0.0], "r²SCAN+rVV10": [0.0, 0.0, 0.0], "optB88-vdW": [0.0, 0.0, 0.0], "RPBE": [-8.5, -7.8, -7.3], "range": [8.5, 7.8, 7.3], "range_without_RPBE": [0.0, 0.0, 0.0]}}}, "in_rev-vdW-DF2": {"apart": {"cyclo[CH2CH2CH2CHCH]*": "C to 1 Rh (×2)", "cyclo[CH2CH2CHCHCH]*": "C to 2 Rh; C to 1 Rh (×2)", "H*": "H to 3 Rh"}, "along_the_path": {"before": {"eV_against_the_top_on_the_structures_mesh": -0.05, "parting_C5–H7_Å": 1.18, "bonded": "C to 1 Rh (×2); C to 2 Rh; H to 1 Rh"}, "top": {"eV_against_the_top_on_the_structures_mesh": 0.0, "parting_C5–H7_Å": 1.42, "bonded": "C to 1 Rh (×3); H to 1 Rh"}, "after": {"eV_against_the_top_on_the_structures_mesh": -0.58, "parting_C5–H7_Å": 2.53, "bonded": "C to 1 Rh (×3); H to 3 Rh"}}, "at_the_top": {"bonds_to_the_slab_Å": {"C1–Rh(s)": [2.12], "C3–Rh(s)": [2.2], "C5–Rh(s)": [2.25], "H7–Rh(s)": [1.72]}, "own_bonds_Å": {"C1–C3": 1.47, "C3–C5": 1.47, "C5–C8": 1.53, "C1–C11": 1.53, "C8–C11": 1.54}, "bader_charge_e": -0.03, "bader_charges_e": {"C1": -0.09, "C3": -0.12, "C5": -0.08, "C8": 0.05, "C11": 0.02}, "work_function_eV": {"clean": 5.43, "with_it": 4.32}, "d_band_centre_of_the_bonded_atoms_when_clean_eV": -1.77, "largest_move_of_a_slab_atom_Å": 0.2, "wavenumbers_cm-1": "693i 70 98 129 184 226 325 409 487 548 674 717 769 818 881 889 913 937 972 1013 1040 1084 1122 1172 1193 1226 1232 1292 1298 1398 1423 1590 2560 2884 2932 2976 2992 3002 3031", "structure_Å": "C1 0.00 0.00 2.17; H2 0.02 -1.00 2.63; C3 -1.32 0.63 2.03; H4 -2.24 0.05 2.18; C5 -1.27 2.04 2.44; H6 -2.19 2.46 2.86; H7 -1.17 3.04 1.44; C8 0.03 2.21 3.24; H9 0.49 3.20 3.13; H10 -0.23 2.07 4.30; C11 0.94 1.06 2.76; H12 1.58 0.65 3.55; H13 1.68 1.46 2.01; Rh(s) 0.25 -0.48 0.11; Rh(s) -1.17 1.85 0.20"}}, "notes": ["No barrier was sought between the gas and its adsorbed state."], "run_times": ["a search for a fragment's poses with the learned potential PET-MAD (77 atoms): 428 s on 16 vCPUs (AMD EPYC).", "a search for a step's saddles with the learned potential PET-MAD (77 atoms): 965 s on 16 vCPUs (AMD EPYC).", "rev-vdW-DF2 search for a saddle and its ends in our DFT code, with the learned potential PET-MAD choosing the steps, 2 runs (77 atoms): 685 to 881 s each on 16 vCPUs (AMD EPYC).", "rev-vdW-DF2 relaxation of a slab in our DFT code (64 atoms): 27 s on 16 vCPUs (AMD EPYC).", "rev-vdW-DF2 single point on a slab in our DFT code, with a search for lower electronic states, 3 runs (64 to 77 atoms): 18 to 405 s each on 16 vCPUs (AMD EPYC).", "r²SCAN+rVV10 single point on a slab in our DFT code, with a search for lower electronic states, 2 runs (64 to 77 atoms): 101 to 170 s each on 16 vCPUs (AMD EPYC).", "optB88-vdW single point on a slab in our DFT code, with a search for lower electronic states, 2 runs (64 to 77 atoms): 40 to 82 s each on 16 vCPUs (AMD EPYC).", "RPBE single point on a slab in our DFT code, with a search for lower electronic states, 2 runs (64 to 77 atoms): 29 to 67 s each on 16 vCPUs (AMD EPYC).", "searches for saddles and their ends with a learned potential, and not DFT (77 atoms): 14 s on one shared H100.", "rev-vdW-DF2 force constants of an adsorbate by finite differences in our DFT code, 3 runs (77 atoms): 422 to 705 s each on 16 vCPUs (AMD EPYC)."]}